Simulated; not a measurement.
{"formula": "K2Sc2HfS6", "space_group": "C2/m", "property": "electric field gradients and quadrupole couplings", "method": {"name": "r²SCAN", "program": "dft", "known_error": "In our tests on 74 crystals, 83 quadrupole couplings of various elements lay typically 10% from the measured ones, and within 25% four times in five, though small ones can be far off."}, "notes": ["The gradients are for atoms at rest. Vzz is the tensor's principal value of largest size. A coupling is the size of eQVzz/h, for the isotope's tabulated quadrupole moment Q (Stone, IAEA, INDC(NDS)-0833, 2021). A site's number counts its element's sites in the structure's order.", "Spin–orbit coupling is left out, which can move the gradients at and beside Hf. In our tests it moved some heavy elements' by next to nothing, and Bi's in Bi₂Se₃ by over half.", "The remaining notes are on the crystal's structure and ground state.", "The gap in r²SCAN is typically 20 to 30% too narrow, by our tests."], "caution": "Some of these results are doubtful; see the notes after them.", "values": {"sites": {"K": {"Vzz_1e21_V_per_m2": -2.34, "asymmetry": 0.04, "isotope": "39K", "quadrupole_coupling_size_MHz": 3.42, "highest_NQR_line_MHz": 1.71}, "Sc": {"Vzz_1e21_V_per_m2": 0.29, "asymmetry": 0.45, "Vzz_axis": "at 30° to its shortest bond (to S)", "isotope": "45Sc", "quadrupole_coupling_size_MHz": 1.52, "highest_NQR_line_MHz": 0.318}, "Hf": {"Vzz_1e21_V_per_m2": -1.92, "asymmetry": 0.83, "isotope": "177Hf", "quadrupole_coupling_size_MHz": 156, "highest_NQR_line_MHz": 31.0}, "S1": {"Vzz_1e21_V_per_m2": -0.39, "asymmetry": 0.56, "isotope": "33S", "quadrupole_coupling_size_MHz": 0.657, "highest_NQR_line_MHz": 0.346}, "S2": {"Vzz_1e21_V_per_m2": -0.49, "asymmetry": 0.72, "isotope": "33S", "quadrupole_coupling_size_MHz": 0.824, "highest_NQR_line_MHz": 0.446}}}, "structure": {"cell": {"a": 6.489, "b": 11.217, "c": 7.778, "beta": 106.37}, "sites": [["K", "4g", 0, 0.1681, 0], ["Sc", "4h", 0, 0.3332, 0.5], ["Hf", "2c", 0, 0, 0.5], ["S", "4i", 0.2644, 0, 0.3107], ["S", "8j", 0.2284, 0.1641, 0.6898]], "relaxed_in": "r²SCAN", "starting_structure": "a calculated one from the Alexandria database"}, "ground_state": {"method": "r²SCAN", "program": "dft", "energy_above_hull_meV_per_atom": 0, "magnetic_order": "none"}, "notes_on_the_results": {"notes": ["Where the asymmetry is near 1, Vzz's sign and axis say little."]}, "run_times": {"this_property": ["r²SCAN single point with electric field gradients (11 atoms, 180 k-points): 17 s on 4 vCPUs (AMD EPYC)."]}}